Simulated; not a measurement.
{"formula": "ReGaGe", "space_group": "I4mm", "property": "refractive index and optical absorption", "method": {"name": "r²SCAN by independent particles, moved to HSE06's gap, without excitons, local fields, phonons or spin–orbit coupling", "program": "dft", "known_error": "In our test on PbTe, whose gap spin–orbit coupling nearly closes, this method falsely made it a solar cell of 28% efficiency."}, "notes": ["If p, d or f levels of Re form a band edge, spin–orbit coupling mixes them, which can shrink the spread between polarisations.", "Coordinates of k are in the reciprocal axes of the conventional cell.", "The remaining notes are on the crystal's structure and ground state.", "In an intermetallic compound, boride, carbide or silicide of a transition metal, the gap in r²SCAN can be too wide as well as too narrow."], "caution": "Some of these results are doubtful; see the notes after them.", "values": {"refractive_index_at_long_wavelengths": 4.55, "electronic_permittivity": 20.7, "refractive_index_at_589_nm": 5.08, "refractive_index_at_589_nm_by_polarisation": {"across c": 4.73, "along c": 5.72}, "birefringence_at_long_wavelengths": 0.254, "birefringence_at_589_nm": 0.981, "abbe_number": null, "onset_of_direct_absorption_at_1_per_μm_eV": 0.92, "onset_above_band_gap_eV": 0.49, "onset_of_direct_absorption_at_10_per_μm_eV": 1.85, "direct_absorption_at_589_nm_per_μm": 15, "efficiency_of_an_ideal_solar_cell_0.5_μm_thick_by_direct_absorption_percent": 8.3}, "structure": {"cell": {"a": 3.258, "c": 8.144}, "sites": [["Re", "2a", 0, 0, 0], ["Ga", "2a", 0, 0, 0.331], ["Ge", "2a", 0, 0, 0.6571]], "relaxed_in": "r²SCAN", "starting_structure": "a calculated one, made by putting other elements into a structure from the Materials Project or the Crystallography Open Database and relaxing it with the learned potential PET-OMat"}, "ground_state": {"method": "r²SCAN", "program": "dft", "energy_above_hull_meV_per_atom": 35, "magnetic_order": "none"}, "notes_on_the_results": {"notes": ["Spin–orbit coupling takes much of HSE06's least direct gap, so this spectrum, which lacks it, may be far from the real one.", "Every transition is moved up by 0.33 eV, which makes the least direct gap 0.89 eV, as in HSE06. The band gap in HSE06 is 0.43 eV, and without phonons nothing is absorbed between the two.", "The transition across r²SCAN's least direct gap, at the zone-boundary point k = (0, 0, 1), is allowed: its Kane energy 2|p|²/m is 4.56 eV, as a mean over polarisations (6.8 across c and 0.00 along c). That is summed over the 2 transitions within about 0.03 eV of the lowest.", "Some polarisation reaches 1 per μm at 0.90 eV, and at 1.56 eV all of them do, a spread of 0.66 eV. By axis, it is first reached at 0.90 eV across c and 1.56 eV along c.", "Up to 8 eV, the mean ε₂, smoothed by 0.1 eV, has peaks of 3.9 at 1.3 eV, 24 at 3.1 eV, 35 at 4.1 eV and 24 at 5.6 eV.", "Light of 589 nm lies above the direct gap, so the index there is the real part of a complex one, which we haven't tested and which can change fast with the wavelength. The mean index rises by 0.4597 from 656 to 486 nm, for an Abbe number of 8.9, which doesn't count, since the crystal absorbs at or near those wavelengths.", "Sunlight (AM1.5G) offers 66.8 mA/cm² above the band gap of 0.43 eV, of which a film 500 nm thick on a mirror, with no reflection at its front, absorbs 50.8 by direct transitions. With only the radiative loss of a perfect absorber with that gap, a film's efficiency would be 8.3%.", "Spin–orbit coupling, which is left out, narrows the least direct gap by 0.42 eV, and may move the onsets by as much. A solar cell's efficiency could be far from this one.", "The onsets share the error of HSE06's gap. In our tests on 27 semiconductors to which it gave under 1 eV, HSE06 missed the measured gap by 0.2 eV on average."]}, "run_times": {"this_property": ["HSE06 single point with band energies, 2 runs (3 atoms, 432 k-points): 7 s (bands at 4 k-points) and 10 s (bands at 3 k-points) on 16 vCPUs.", "r²SCAN single point with independent-particle optics (3 atoms, 864 k-points, 37 bands, k·p interpolation between the k-points): 21 s on 4 vCPUs (Intel Xeon).", "r²SCAN single point with independent-particle optics (3 atoms, 864 k-points, 1 k-point for the optics, 10 empty bands): 10 s on 4 vCPUs (Intel Xeon).", "Together these used 6.6 vCPU-minutes."]}}